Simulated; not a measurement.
{"formula": "Cd4ZnSe5", "space_group": "R3m", "property": "point defect", "of": {"defect": "In on Cd's site", "site": ["Cd", "3a", 0, 0, 0.4018]}, "method": {"name": "r²SCAN+rVV10 supercell at one k-point, searched from several starting structures in PBEsol, corrected for its size, and set against HSE06's band edges", "program": "VASP 6.6.1, with our DFT code for the band edges and the permittivity, and pydefect 0.10.1 for the correction"}, "notes": ["Charges from +1 to −1 were calculated, in a supercell of 70 atoms whose images lie 11.2 Å apart. There, at one mean-value k-point, away from Γ, VASP relaxed 14 defect structures with PBEsol, and then, with r²SCAN+rVV10, the best at each charge that the defect held. A relaxation stops, often at its first step in the second functional, once it is predicted to gain under 4 meV more in the first or 8 meV in the second, and that gain is counted. One that runs out of steps may have up to 50 meV left. The size correction (after Kumagai and Oba) uses a static permittivity of 9.7 to 10.1 by axis. Of three sites it is on the one that is lowest at a charge of +1, by 0.01 and 0.03 eV in PBEsol. Its other charges were started only there, and on another site its levels may differ. Of the four sites that Cd has, only three were calculated.", "Only the nearest neighbours are listed, so longer bonds may be left out."], "caution": "Some of these results are doubtful; see the notes after them.", "structure": {"cell": {"a": 4.24, "c": 52.336}, "sites": [["Cd", "3a", 0, 0, 0], ["Cd", "3a", 0, 0, 0.1965], ["Cd", "3a", 0, 0, 0.4018], ["Cd", "3a", 0, 0, 0.5983], ["Zn", "3a", 0, 0, 0.7986], ["Se", "3a", 0, 0, 0.0503], ["Se", "3a", 0, 0, 0.2468], ["Se", "3a", 0, 0, 0.4523], ["Se", "3a", 0, 0, 0.6485], ["Se", "3a", 0, 0, 0.8452]], "relaxed_in": "r²SCAN+rVV10", "starting_structure": "a calculated one from the Alexandria database"}, "values": {"host_band_gap_eV": 1.57, "stable_charges": [1, 0], "transition_levels": [{"charges": "+1/0", "above_valence_band_eV": 1.55, "below_conduction_band_eV": 0.02, "kind": "shallow donor"}], "formation_energy_with_fermi_level_at_valence_band_top_eV": {"+1": -1.22, "0": 0.34}, "formation_energy_with_fermi_level_in_mid_gap_eV": -0.43, "growth_for_these_energies": {"favours_the_defect": "most", "chemical_potentials_from_elements_at_0_K_eV": {"In": 0.0, "Cd": -0.14}, "in_equilibrium_with": ["the phases into which the crystal would decompose, in its place", "solid CdSe from the Materials Project", "solid InSe from the Materials Project"]}}, "ground_state": {"method": "r²SCAN+rVV10", "program": "our DFT code", "energy_above_hull_meV_per_atom": 18, "magnetic_order": "none"}, "notes_on_the_results": {"notes": ["Aligned by the mean electrostatic potential, HSE06's valence-band top lies 0.27 eV below r²SCAN+rVV10's, and its conduction-band bottom 0.26 eV above r²SCAN+rVV10's, whose gap is 1.04 eV with the supercell's settings. Unless it is said below, a deep level stays put while those edges move, so its depth changes by that edge's shift.", "The level (+1/0) is shallow: no deeper state of its electron was found by a search that began in PBEsol, and a hydrogen-like model with a calculated band mass of 0.11 free-electron masses binds it by roughly 0.016 eV.", "At a charge of +1, it has 4 Se at 2.58 Å, where Cd had 4 Se at 2.63 Å.", "These energies put the crystal 18 meV per atom above its competing phases of other formulas, which is within the functional's error, so it is taken as level with them, which narrows the chemical potentials' range or fixes them.", "With the Fermi level at the valence-band top, the formation energy is 3.07 eV at a charge of −1. By these runs that charge is never stable, and in a larger cell the defect may not keep it.", "With the Fermi level less than 1.22 eV above the valence-band top its energy is below zero, so it would form until it had pushed the Fermi level back.", "The remaining notes are on the crystal's structure and ground state.", "At its size, the gap in r²SCAN+rVV10 is typically 20 to 40% too narrow, by our tests, and can be under half the real one."], "on_the_method": {"known_error": "Twenty donors' levels were 0.15 eV from measured ones on average, but the seven deeper than 0.1 eV were 0.4 off and the worst 1.4; formation energies were 0.5 eV off for Schottky and Frenkel pairs, nearly all in halides, and a like calculation of neutral oxygen vacancies was 0.8 eV off."}}, "run_times": {"this_property": ["Our DFT code, r²SCAN single point, 2 runs (10 atoms): 15 s (49 k-points) and 31 s (169 k-points) on 4 vCPUs (AMD EPYC).", "Our DFT code, r²SCAN single point with band energies, 2 runs (10 atoms, 49 k-points): 15 s (bands at 3 k-points) and 25 s (bands at 28 k-points) on 4 vCPUs (AMD EPYC).", "Our DFT code, HSE06 single point (10 atoms, 64 k-points): 83 s on 16 vCPUs (Intel Xeon).", "Our DFT code, r²SCAN single point with band energies (10 atoms, 100 k-points, bands at 4 k-points): 15 s on 4 vCPUs (Intel Xeon 6975P-C).", "Our DFT code, r²SCAN DFPT Γ-point phonons, permittivity and Born charges with their ground state (10 atoms, 100 k-points, 200-point k-mesh for the density and further k-points of its own for the field's response): 6.9 min on 4 vCPUs (Intel Xeon Platinum 8488C).", "pydefect, finite-size charge corrections, 17 runs: 2 to 4 s each on 4 vCPUs (AMD EPYC), summing to 40 s.", "Its runs, timed or not, include those on the perfect crystal, and any on an element, but not those behind its hull of competing phases."]}}